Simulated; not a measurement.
{"formula": "NbPt2Cu", "space_group": "P4/mmm", "property": "orbital make-up of the electronic states", "method": {"name": "r²SCAN, with Löwdin's projections of the states", "program": "our DFT code", "known_error": "In our tests on 61 crystals, our DFT code and VASP agreed within 0.05 eV on a centre and 1 point on a share nine times in ten, but another choice of orbitals often changes a share by 10 to 60% of itself, and typically moves a centre by 0.1 eV, or by 0.3 for an early metal's d and 0.7 for a metal's p."}, "notes": ["Our DFT code projects the states on free atoms' orbitals, made orthogonal by Löwdin's method, and our own script averages over energy, so counts and shares are approximate.", "A shell's centre is the mean energy of the middle 80% of its filled states, over all its element's atoms, and its marks are the means around their 10% and 90% points. Its count includes its share of the bonds, so a formally empty shell has one too.", "Energies are from the Fermi level, and states are counted down to −12 eV, or −17 for Nb 4d. A shell may have gaps between its marks, so its centre is a mean and needn't be a level. Weight in a distant band can pull a mark far out, and the centre too.", "Densities of states are of both spins, and are converged to about 5%, except beside narrow peaks and in dips. Those at the Fermi level are averaged over about 0.1 eV, so beside a steep edge they take in its tail.", "The rest of the states lies in shells that aren't named, such as most elements' outer s, or in no orbital, as between the atoms. Most metals' empty p shells aren't projected on, so their neighbours' counts and shares take in part of that weight.", "These states are calculated without spin–orbit coupling, which would split Pt 5d."], "values": {"filled_shells": {"Nb 4d": {"electrons_per_atom": 4.1, "centre_eV": -2.8, "lower_mark_eV": -5.7, "upper_mark_eV": -0.4}, "Pt 5d": {"electrons_per_atom": 8.9, "centre_eV": -3.73, "lower_mark_eV": -5.7, "upper_mark_eV": -1.3}, "Cu 3d": {"electrons_per_atom": 9.7, "centre_eV": -2.26, "lower_mark_eV": -4.3, "upper_mark_eV": -1.1}}, "states_at_the_fermi_level_per_eV_per_atom": 0.63, "mean_states_per_eV_per_atom_in_ranges_from_the_fermi_level": {"−1.5 to 0 eV": 1.08, "−0.3 to 0 eV": 0.69, "0 to 0.3 eV": 0.5, "0 to 1.5 eV": 0.47}, "shares_at_the_fermi_level_percent": {"Nb 4d": 40, "Pt 5d": 35, "Cu 3d": 8, "the rest": 17}, "states_at_the_fermi_level_per_eV_per_atom_of_its_element": {"Nb 4d": 1.0, "Pt 5d": 0.45, "Cu 3d": 0.21}}, "structure": {"cell": {"a": 2.84, "c": 7.355}, "sites": [["Nb", "1a", 0, 0, 0], ["Pt", "2h", 0.5, 0.5, 0.2631], ["Cu", "1b", 0, 0, 0.5]], "relaxed_in": "r²SCAN", "starting_structure": "a calculated one from the Alexandria database"}, "ground_state": {"method": "r²SCAN", "program": "our DFT code", "energy_above_hull_meV_per_atom": 98, "magnetic_order": "none"}, "notes_on_the_results": {"notes": ["Within 1.5 eV of the Fermi level the density of states, per eV and atom and averaged over about 0.1 eV, is highest (1.72) at −1.20 eV. Within 1.5 eV of the Fermi level it is lowest (0.35) at +0.45 eV.", "The remaining notes are on the crystal's structure and ground state.", "The crystal lies 98 meV per atom above another structure of this formula, one from OQMD in space group Pmmn."]}, "run_times": {"this_property": ["Our DFT code, r²SCAN single point with density of states (4 atoms, 720 k-points, 4,761-point k-mesh for the density of states): 33 s on 4 vCPUs (Intel Xeon)."]}}